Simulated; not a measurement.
{"formula": "PbSbS2Cl", "space_group": "P2_1/m", "property": "refractive index and optical absorption", "method": {"name": "r²SCAN+rVV10 by independent particles, moved to HSE06's gap, without excitons, local fields, phonons or spin–orbit coupling", "program": "dft", "known_error": "In our tests on 54 crystals with direct gaps over 1.2 eV, it missed the refractive index measured below the gap by 3% on average, while Abbe numbers were about a quarter too high, and absorption near the edge was often only half the measured."}, "notes": ["Local fields would lower the index and the absorption most for light polarised perpendicular to its layers. In our tests on four layered semiconductors, that index less the one within the layers was 0.2 to 0.6 too high, so a large birefringence may be half the real one, and a small one many times too small or of the wrong sign. If p, d or f levels of Pb and Sb form a band edge, spin–orbit coupling mixes them, which can shrink the spread between polarisations.", "The onsets share the error of HSE06's gap. In our tests on 150 semiconductors to which it gave 1 to 4 eV, HSE06 missed the measured gap by 0.3 eV on average, and was up to about 1 eV too narrow in ionic ones.", "In our tests on five halides of Tl or Pb, HSE06's gap with the coupling was 0.4 to 1.0 eV narrower than the measured one.", "Coordinates of k are in the reciprocal axes of the conventional cell."], "caution": "Some of these results are doubtful; see the notes after them.", "structure": {"cell": {"a": 5.704, "b": 5.485, "c": 9.175, "beta": 109.95}, "sites": [["Pb", "2e", 0.1757, 0.25, 0.4108], ["Sb", "2e", 0.203, 0.25, 0.9334], ["S", "2e", 0.8994, 0.25, 0.072], ["S", "2e", 0.9088, 0.25, 0.6745], ["Cl", "2e", 0.5905, 0.25, 0.3097]], "relaxed_in": "r²SCAN+rVV10", "starting_structure": "a calculated one from the Alexandria database"}, "values": {"refractive_index_at_long_wavelengths": 2.89, "electronic_permittivity": 8.37, "refractive_index_at_589_nm": 3.62, "refractive_index_at_589_nm_by_polarisation": {"nearly perpendicular to the bc plane": 2.69, "at 4° from c": 3.15, "along b": 4.72}, "birefringence_at_long_wavelengths": 0.911, "birefringence_at_589_nm": 2.033, "abbe_number": null, "onset_of_direct_absorption_at_1_per_μm_eV": 2.17, "onset_above_band_gap_eV": 0.18, "onset_of_direct_absorption_at_10_per_μm_eV": 2.25, "direct_absorption_at_589_nm_per_μm": 0, "efficiency_of_an_ideal_solar_cell_0.5_μm_thick_by_direct_absorption_percent": 17.2}, "ground_state": {"method": "r²SCAN+rVV10", "program": "dft", "energy_above_hull_meV_per_atom": 67, "magnetic_order": "none"}, "notes_on_the_results": {"notes": ["Every transition is moved up by 0.40 eV, which makes the least direct gap 2.17 eV, as in HSE06. The band gap in HSE06 is 1.99 eV, and without phonons nothing is absorbed between the two.", "The transition across r²SCAN+rVV10's least direct gap, at a point near k = (0.46, 0.37, −0.23), is allowed: its Kane energy 2|p|²/m is 1.03 eV, as a mean over polarisations.", "Some polarisation reaches 1 per μm at 2.17 eV, and at 2.35 eV all of them do, a spread of 0.18 eV. The first polarisation lies along b and the last at 9° from a, 90° apart.", "Up to 9 eV, the mean ε₂, smoothed by 0.1 eV, has peaks of 11 at 2.9 eV and 10 at 5.0 eV.", "The mean index rises by 0.5375 from 656 to 486 nm, for an Abbe number of 4.9, which doesn't count, since the crystal absorbs at or near those wavelengths.", "Sunlight (AM1.5G) offers 14.8 mA/cm² above the band gap of 1.99 eV, of which a film 500 nm thick on a mirror, with no reflection at its front, absorbs 11.1 by direct transitions. With only the radiative loss of a perfect absorber with that gap, a film's efficiency would be 17.2%.", "Spin–orbit coupling, which is left out, narrows the least direct gap by 0.10 eV, and may move the onsets by as much. The absorption at 589 nm could then be much stronger.", "The remaining notes are on the crystal's structure and ground state.", "The crystal's relaxation moved far from the starting structure.", "Spin–orbit coupling narrows the gap in r²SCAN+rVV10 little, if at all. In our tests on such compounds of Pb, Bi or Po, that gap was typically 20 to 30% narrower than HSE06's, which may itself be too wide."]}, "run_times": {"this_property": ["HSE06 single point with band energies (10 atoms, 36 k-points, bands at 7 k-points): 27 s on 16 vCPUs (Intel Xeon).", "r²SCAN+rVV10 single point with independent-particle optics (10 atoms, 75 k-points, 97 bands, k·p interpolation between the k-points): 86 s on 4 vCPUs (Intel Xeon).", "r²SCAN+rVV10 single point with independent-particle optics (10 atoms, 75 k-points, 1 k-point for the optics, 19 empty bands): 41 s on 4 vCPUs (Intel Xeon).", "Together these used 16 vCPU-minutes."]}}